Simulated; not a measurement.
{"material": "amorphous Al₇₇Zr₂₃ oxide", "nominal_atomic_percent": {"Al": 29.45, "O": 61.76, "Zr": 8.8}, "how_its_cells_were_made": "The learned potential PET-MAD-S 1.6 cooled 6 melts of about 102 atoms (starting temperature 3500 to 3900 K) at 76 to 86 K/ps, with its pressure corrected to DFT's, to 45% of their starting temperature, and then to 300 K in a few ps. VASP, in r²SCAN+rVV10 without spin, then relaxed each glass's atoms and volume at 0 K. Springs kept the hot anions from pairing. So fast a quench leaves more disorder than a real glass has, and the composition may really crystallise or unmix.", "cells": 6, "density": {"method": "The volume that VASP's r²SCAN+rVV10 gave after the learned potential's quench.", "known_error": "It was 4% from the measured density (root mean square) in 45 oxide glasses and dense films.", "g_per_cm3": 3.87}, "thermal_conductivity": {"method": "Calculated by the harmonic theory of Allen and Feldman, in r²SCAN+rVV10 without spin, by our plane-wave PAW DFT code. That relaxed each cell's atoms again at its volume, to 0.003 eV/Å, and found its force constants by perturbation theory, at 500 eV and Γ. They were interpolated to 4×4×4 wavevectors, with the long-ranged forces of the Born charges. A mode's diffusivity sums its couplings to the others by the heat flux, and we gave that sum's delta function a Gaussian's standard deviation of 1.4 meV, which is four spacings of the lower half of the modes. The modes have Bose–Einstein statistics, and the structure is frozen at every temperature. Anharmonicity, the long free paths of sound waves, any electrons' heat and a film's interfaces are left out.", "known_error": "It usually reads low, and it failed its check on films. For about 55 bulk oxide glasses at room temperature, it gave a median 0.8 of the measured value, and 0.65 to 1.1 for eight in ten. About a quarter of those were measured as diffusivities, which we multiplied by our own heat capacities. For 19 oxide and nitride films the median was 0.8 too, but that range was 0.5 to 1.6, and it predicted the changes between one laboratory's films no better than assuming none. In–Zn and In–Ga–Zn oxides read 0.45 to 0.75, and no oxide of Hf or Zr could be checked. Other temperatures are nearly unchecked, and the cold values can be much lower still, as Si₃N₄'s was at 100 K.", "numerical_tests": "In tests on three to fourteen oxide cells each, other k-points, a higher cutoff or HSE06 moved the value at 300 K by under 2%. Twice the atoms moved Al₂O₃'s by 2%, and SiO₂'s by −1 ± 8%. VASP's force constants, with our own sum, agreed within 3% in two cells.", "cautions": ["Some of these results are doubtful; see the notes after them."], "at_300_k_w_per_m_k": 1.26, "its_standard_error_over_the_cells": 0.02, "by_cell_at_300_k_w_per_m_k": {"1": 1.3, "2": 1.28, "3": 1.31, "4": 1.24, "5": 1.18, "6": 1.27}, "thermal_diffusivity_at_300_k_mm2_per_s": 0.505, "by_temperature_w_per_m_k": {"100 K": 0.498, "150 K": 0.774, "200 K": 0.988, "250 K": 1.15, "300 K": 1.26, "400 K": 1.42, "500 K": 1.5, "600 K": 1.56}, "notes_on_the_results": {"cautions": ["In cells 3 and 4, halving or doubling the Gaussian changes the value at 100 K by 11 to 14%."]}}, "minimum_thermal_conductivity": {"method": "Cahill and Pohl's formula, for comparison, with the speeds of sound from Voigt's averages of VASP's r²SCAN+rVV10 elastic constants. For those a learned potential proposed how the ions follow a strain.", "known_error": "For about 75 oxides and nitrides, the value at 300 K was a median 1.0 times the measured one, and 0.7 to 1.6 for eight in ten. Such cells' Young's moduli average about a fifth under the measured ones, so the speeds are probably a tenth low.", "longitudinal_and_transverse_speeds_km_per_s": [7.11, 3.91], "at_300_k_w_per_m_k": 1.3, "at_high_temperature_w_per_m_k": 1.7}, "thermodynamics": {"method": "Our harmonic sums over the same r²SCAN+rVV10 modes of our DFT code, at constant volume.", "known_error": "They weren't checked against measurements. They leave out anharmonicity, expansion, the glass transition and the configurational entropy.", "heat_capacity_j_per_g_k": {"100 K": 0.197, "150 K": 0.341, "200 K": 0.467, "250 K": 0.568, "300 K": 0.647, "400 K": 0.754, "500 K": 0.817, "600 K": 0.857}, "vibrational_entropy_at_300_k_j_per_k_and_mole_of_atoms": 14.4, "zero_point_energy_mev_per_atom": 85.3}, "vibrations": {"method": "Our sums over the same harmonic r²SCAN+rVV10 modes and Allen–Feldman diffusivities of our DFT code, with the cells pooled. A participation ratio is 1 where all atoms share a mode's energy equally.", "known_error": "They weren't checked against measurements. In four cells of various glasses, VASP's wavenumbers agreed within about 5 cm⁻¹ (root mean square). So small a cell describes the lowest band poorly, and overstates a localised mode's participation ratio.", "columns": ["per cent of the modes", "their mean diffusivity in mm²/s", "per cent of the conductivity at 300 K", "their mean participation ratio at Γ", "per cent of the infrared intensity at Γ, by the Born charges of every cell"], "by_wavenumber_per_cm": {"0 to 100": [3.3, 1.082, 10.4, 0.24, 0.6], "100 to 200": [11.8, 0.637, 21.1, 0.36, 3.2], "200 to 300": [15.0, 0.553, 21.7, 0.47, 7.1], "300 to 400": [14.8, 0.497, 17.3, 0.48, 13.9], "400 to 500": [13.5, 0.448, 12.3, 0.46, 16.6], "500 to 600": [12.5, 0.378, 8.1, 0.42, 18.4], "600 to 700": [10.7, 0.302, 4.5, 0.36, 18.0], "700 to 800": [8.7, 0.276, 2.7, 0.28, 11.3], "800 to 900": [7.0, 0.266, 1.6, 0.21, 8.2], "900 to 1000": [2.5, 0.2, 0.4, 0.1, 2.4], "1000 to 1100": [0.2, 0.061, 0.0, 0.02, 0.3]}}, "dielectric_response": {"method": "Perturbation theory in r²SCAN+rVV10 by our DFT code, on a shifted 2×2×2 mesh, with the ions' part from the harmonic modes at Γ. One soft mode can dominate that part in a cell, so these are medians over every cell.", "known_error": "These weren't themselves checked against measurements. In 356 oxide cells both constants were a median 2% above those of a method in VASP, whose static constant erred by about 25% against measured oxides. That one was 1.6 to 1.8 times too high for five of nine films with much La or Zr, and only 0.4 to 0.6 of the four highest measured constants, those of Nb₂O₅, SrTa₂O₆, LaLuO₃ and a bismuth borate.", "electronic_dielectric_constant": 3.32, "static_dielectric_constant": 12.0, "mean_born_charges_e": {"Al": 2.87, "O": -2.04, "Zr": 4.67}}, "run_times": ["r²SCAN+rVV10 relaxation, perturbation theory with a field and Allen–Feldman sums in our DFT code, 6 runs (102 atoms): 277 to 412 s each on 16 vCPUs (AMD EPYC)."]}